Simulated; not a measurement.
{"formula": "ScAuSn", "space_group": "F-43m", "property": "point defect", "of": {"defect": "Mg on Sc's site"}, "method": {"name": "r²SCAN supercell at one k-point, searched from several starting structures in PBEsol, corrected for its size, and set against HSE06's band edges", "program": "VASP 6.6.1, with our DFT code for the band edges and the permittivity, and pydefect 0.10.1 for the correction", "known_error": "Twenty-four acceptors' levels were 0.26 eV from measured ones on average, and mostly too deep; formation energies were 0.5 eV off for Schottky and Frenkel pairs, nearly all in halides, and a like calculation of neutral oxygen vacancies was 0.8 eV off."}, "notes": ["Charges from +1 to −1 were calculated, in a supercell of 48 atoms whose images lie 11.2 Å apart. There, at one mean-value k-point, away from Γ, VASP relaxed eight defect structures with PBEsol, and then, with r²SCAN, the best at each charge that the defect held. A relaxation stops, often at its first step in the second functional, once it is predicted to gain under 4 meV more in the first or 8 meV in the second, and that gain is counted. One that runs out of steps may have up to 50 meV left. The size correction (after Kumagai and Oba) uses a static permittivity of 19.9.", "Only the nearest neighbours are listed, so longer bonds may be left out.", "The remaining notes are on the crystal's structure and ground state.", "In an intermetallic compound, boride, carbide or silicide of a transition metal, the gap in r²SCAN can be too wide as well as too narrow.", "With spin–orbit coupling a gap in r²SCAN is usually too narrow, so it needn't be nearer the real one than the gap without."], "structure": {"cell": {"a": 6.464}, "sites": [["Sc", "4a", 0, 0, 0], ["Au", "4c", 0.25, 0.25, 0.25], ["Sn", "4b", 0.5, 0.5, 0.5]], "relaxed_in": "r²SCAN", "starting_structure": "a measured one from the Crystallography Open Database"}, "values": {"host_band_gap_eV": 0.31, "stable_charges": [0, -1], "transition_levels": [{"charges": "0/-1", "above_valence_band_eV": 0.03, "below_conduction_band_eV": 0.28, "kind": "shallow acceptor"}], "formation_energy_with_fermi_level_at_valence_band_top_eV": {"0": 0.2, "-1": 0.22}, "formation_energy_with_fermi_level_in_mid_gap_eV": 0.07, "growth_for_these_energies": {"favours_the_defect": "most", "chemical_potentials_from_elements_at_0_K_eV": {"Mg": -0.39, "Sc": -1.53}, "in_equilibrium_with": ["solid MgAuSn from the Materials Project"]}}, "ground_state": {"method": "r²SCAN", "program": "our DFT code", "energy_above_hull_meV_per_atom": 0, "magnetic_order": "none"}, "notes_on_the_results": {"notes": ["Aligned by the mean electrostatic potential, HSE06's valence-band top lies 0.01 eV below r²SCAN's, and its conduction-band bottom 0.07 eV above r²SCAN's, whose gap is 0.23 eV with the supercell's settings. These values leave out spin–orbit coupling, which narrows the ground state's gap by 0.14 eV. Unless it is said below, a deep level stays put while those edges move, so its depth changes by that edge's shift.", "The level (0/−1) is shallow: no deeper state of its hole was found by a search that began in PBEsol, and a hydrogen-like model with a calculated band mass of 0.82 free-electron masses binds it by roughly 0.028 eV.", "At a charge of −1, it has 4 Au at 2.81 Å and 6 Sn at 3.23 Å, where Sc had 4 Au at 2.80 Å and 6 Sn at 3.23 Å.", "With the Fermi level less than 0.08 eV below the conduction-band bottom its energy is below zero, so it would form until it had pushed the Fermi level back."]}, "run_times": {"this_property": ["Our DFT code, r²SCAN single point (3 atoms, 5×5×5 k-mesh): 7 s on 4 vCPUs (AMD EPYC).", "Our DFT code, HSE06 single point with band energies (3 atoms, 6×6×6 k-mesh, bands at 1 k-point): 11 s on 16 vCPUs (AMD EPYC).", "Our DFT code, r²SCAN single point with band energies (3 atoms, 7×7×7 k-mesh, bands at 4 k-points): 8 s on 4 vCPUs (AMD EPYC).", "Our DFT code, r²SCAN DFPT Γ-point phonons, permittivity and Born charges with their ground state (3 atoms, 7×7×7 k-mesh, further k-points of its own for the field's response): 19 s on 4 vCPUs (AMD EPYC).", "pydefect, finite-size charge corrections, 7 runs: 2 s each on 4 vCPUs (AMD EPYC), summing to 14 s.", "Its runs, timed or not, include those on the perfect crystal, and any on an element, but not those behind its hull of competing phases."]}}